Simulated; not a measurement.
{"formula": "HfTiI6", "space_group": "C2/m", "property": "effective masses", "method": {"name": "r²SCAN+U+rVV10 without spin–orbit coupling or phonons, as the bare bands' conductivity masses, averaged over each edge's carriers at 300 K", "program": "The DFT code and BoltzTraP2 26.3.1"}, "notes": ["A carrier's mass is the harmonic mean over directions.", "The distance to the next band is the least at one k-point, among the states within 0.1 eV of the edge.", "The moments are held in their order, which a real crystal may have lost at 300 K. Another order, even of nearly the same energy, can halve or double a heavy mass.", "Values are capped at 50 mₑ. A heavier mass is only rough, and the interpolation's noise can make it far too light.", "These masses can depend strongly on the U, and with the same U two codes differed by a quarter in one of our tests. Real carriers in such a crystal may hop as small polarons, which are left out.", "The remaining notes are on the crystal's structure and ground state.", "In our tests on five chlorides and bromides, the gap in r²SCAN with a U was up to 1.5 eV too narrow.", "r²SCAN+U+rVV10 can choose the wrong magnetic order, or give one to a crystal that really has none.", "With a U, an order of the d orbitals can distort a crystal far more than it really does."], "caution": "Some of these results are doubtful; see the notes after them.", "structure": {"cell": {"a": 7.21, "b": 12.49, "c": 6.774, "beta": 90.23}, "sites": [["Hf", "2a", 0, 0, 0], ["Ti", "2c", 0, 0, 0.5], ["I", "4i", 0.3216, 0, 0.2439], ["I", "8j", 0.1589, 0.161, 0.7541]], "relaxed_in": "r²SCAN+U+rVV10 (U = 1.4 eV on Ti)", "starting_structure": "a calculated one from the Open Quantum Materials Database"}, "values": {"electron_mass_mₑ": 1.3, "electron_masses_by_direction_mₑ": {"along c": 0.47, "along b": 10, "along a": 13}, "electron_density_of_states_mass_mₑ": 3.1, "effective_density_of_conduction_states_at_300_K_per_cm3": 1.4e+20, "distance_to_the_next_conduction_band_of_its_spin_eV": 0.28, "hole_mass_mₑ": 8.7, "hole_masses_by_direction_mₑ": {"along a": 4.9, "along b": 7.7, "along c": "over 50"}, "hole_density_of_states_mass_mₑ": 5.5, "effective_density_of_valence_states_at_300_K_per_cm3": 3.3e+20, "distance_to_the_next_valence_band_of_its_spin_eV": 0.07}, "ground_state": {"method": "r²SCAN+U+rVV10", "program": "dft", "energy_above_hull_meV_per_atom": 0, "magnetic_order": "antiferromagnetic"}, "notes_on_the_results": {"notes": ["Holes: 4.88 mₑ along a, 7.73 along b and 81 along c, with a harmonic mean of 8.65. Their density-of-states mass, with all bands and valleys, is 5.54 mₑ. At the edge's own wavevector, the next band of its spin lies 0.38 eV lower. Among the states within 0.1 eV of the edge, that vertical distance falls to about 0.07 eV.", "HSE06 puts a band edge in another valley, so the masses may differ from these.", "The magnetic cell is twice as large as the crystal's primitive cell. That folds the bands, so the next band can be the same one, brought from another wavevector.", "The remaining notes are on the crystal's structure and ground state.", "The crystal's structure is within 0.1 Å of space group P-31m.", "The crystal's relaxation began in space group P-31m with 8 atoms in the primitive cell, and didn't keep that symmetry."], "on_the_method": {"known_error": "We have no test on magnets or on bands as narrow as its holes', whose masses depend strongly on the functional and the U, and whose real carriers often hop as small polarons."}}, "run_times": {"this_property": ["r²SCAN+U+rVV10 single point with band energies, 6 runs (16 atoms, 60 k-points, spin-polarised): from 50 s (bands at 82 k-points) to 5.8 min (bands at 320 k-points) on 16 vCPUs, summing to 17 min.", "BoltzTraP2, band interpolation and Boltzmann transport (16 atoms, 10 bands, 590 irreducible k-points): 21 s on 4 vCPUs (AMD EPYC).", "Together these used 4.5 vCPU-hours."]}}